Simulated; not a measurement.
{"formula": "C16H15N3O", "space_group": "P2_1", "property": "relaxed structure and formation energy", "method": {"name": "r²SCAN+rVV10", "program": "dft", "known_error": "On molecular and organic crystals with hydrogen in our tests, none with a Hubbard U, it put 14 formation energies 0.1 eV per atom below their measured enthalpies, and made volumes 5% too small, on average. Its competing phases and elements may have used any of our builds. Put on one zero, their energies agreed within 0.13 meV per atom in nine of ten, but about one magnetic run in fifty ended in another state."}, "notes": ["DFT took every step of the relaxation. No distortion of lower symmetry was looked for, except any that an order of spins or orbitals brings, so the crystal may be unstable against one.", "The hull is built from a list of measured and predicted phases of these elements, in the same method. Most of those were relaxed by a learned potential and then loosely by DFT, which in a few left the potential's cell as it was.", "The formation energy leaves out zero-point energy, which matters with so much hydrogen.", "The cohesive energy is relative to free atoms, and not to free molecules.", "An organic compound can lie far above the hull and still keep, since its bonds change only over high barriers.", "The groups are judged by their atoms' distances, and leave out bonds to metals.", "A label such as C1 counts that element's sites, in the structure's order.", "The formation energy is relative to graphite, H₂ molecules, O₂ molecules and N₂ molecules.", "Our list of phases has no other structure of this formula, so none was compared.", "In a crystal of molecules, the gap in r²SCAN+rVV10 was typically 35 to 45% narrower than by G₀W₀ in our tests."], "structure": {"cell": {"a": 11.085, "b": 5.565, "c": 11.739, "beta": 119.47}, "sites": [["C", "2a", 0.0089, 0.0257, 0.1119], ["C", "2a", 0.0401, 0.845, 0.3216], ["C", "2a", 0.0735, 0.8476, 0.221], ["C", "2a", 0.0956, 0.6734, 0.4194], ["C", "2a", 0.1638, 0.6721, 0.2217], ["C", "2a", 0.1878, 0.5, 0.4205], ["C", "2a", 0.2204, 0.5003, 0.3196], ["C", "2a", 0.2447, 0.8408, 0.8349], ["C", "2a", 0.2483, 0.3231, 0.5281], ["C", "2a", 0.2504, 0.0113, 0.9228], ["C", "2a", 0.3176, 0.6214, 0.8769], ["C", "2a", 0.3316, 0.9577, 0.056], ["C", "2a", 0.3641, 0.1606, 0.5403], ["C", "2a", 0.3978, 0.5653, 0.0082], ["C", "2a", 0.403, 0.7382, 0.0966], ["C", "2a", 0.4486, 0.0624, 0.6774], ["H", "2a", 0.0316, 0.477, 0.6778], ["H", "2a", -0.0013, 0.2022, 0.1466], ["H", "2a", 0.0684, 1.0432, 0.061], ["H", "2a", 0.0957, 0.4668, 0.9597], ["H", "2a", 0.0682, 0.6717, 0.4962], ["H", "2a", 0.1893, 0.6699, 0.1437], ["H", "2a", 0.1829, 0.8775, 0.731], ["H", "2a", 0.195, 0.1795, 0.89], ["H", "2a", 0.2864, 0.3623, 0.3141], ["H", "2a", 0.3092, 0.4929, 0.8039], ["H", "2a", 0.3167, 0.0092, 0.473], ["H", "2a", 0.3812, -0.0142, 0.7112], ["H", "2a", 0.4303, 0.2525, 0.5097], ["H", "2a", 0.4529, 0.3967, 0.0403], ["H", "2a", 0.5189, 0.9216, 0.6815], ["O", "2a", 0.2066, 0.3061, 0.6068], ["N", "2a", 0.3595, 0.0879, 0.1655], ["N", "2a", 0.4416, 0.9614, 0.2679], ["N", "2a", 0.4697, 0.7502, 0.2295]], "relaxed_in": "r²SCAN+rVV10", "before_relaxation": {"source": "a measured one from the Crystallography Open Database", "space_group": "P2_1", "cell": {"a": 11.565, "b": 5.748, "c": 11.666, "beta": 117.31}, "sites": [["C", "2a", 0.0196, 0, 0.1198], ["C", "2a", 0.0446, 0.8167, 0.3247], ["C", "2a", 0.078, 0.8248, 0.2244], ["C", "2a", 0.1013, 0.6558, 0.4219], ["C", "2a", 0.1661, 0.6602, 0.2255], ["C", "2a", 0.1923, 0.4955, 0.4232], ["C", "2a", 0.2213, 0.5014, 0.321], ["C", "2a", 0.2504, 0.8538, 0.8571], ["C", "2a", 0.2514, 0.3304, 0.5307], ["C", "2a", 0.2607, 0.0168, 0.9468], ["C", "2a", 0.3196, 0.6473, 0.8926], ["C", "2a", 0.3427, 0.966, 0.076], ["C", "2a", 0.3557, 0.167, 0.5374], ["C", "2a", 0.399, 0.5916, 0.0163], ["C", "2a", 0.4102, 0.7546, 0.1095], ["C", "2a", 0.4397, 0.0778, 0.6703], ["H", "2a", 0.0164, 0.4207, 0.6741], ["H", "2a", 0.0414, 0.1534, 0.156], ["H", "2a", 0.053, 0.978, 0.0589], ["H", "2a", 0.0732, 0.482, 0.923], ["H", "2a", 0.0784, 0.6539, 0.4886], ["H", "2a", 0.1881, 0.659, 0.1582], ["H", "2a", 0.1956, 0.8823, 0.7703], ["H", "2a", 0.2148, 0.1561, 0.9226], ["H", "2a", 0.2799, 0.3941, 0.3176], ["H", "2a", 0.311, 0.5428, 0.8283], ["H", "2a", 0.3151, 0.0361, 0.4805], ["H", "2a", 0.3848, 0.0106, 0.7043], ["H", "2a", 0.4099, 0.2469, 0.5066], ["H", "2a", 0.444, 0.4513, 0.0385], ["H", "2a", 0.4951, 0.9552, 0.6659], ["O", "2a", 0.2173, 0.324, 0.6156], ["N", "2a", 0.374, 0.0847, 0.1876], ["N", "2a", 0.4561, 0.9602, 0.2874], ["N", "2a", 0.4778, 0.7606, 0.2402]]}}, "values": {"formation_energy_eV_per_atom": -0.047, "energy_above_hull_meV_per_atom": 208, "cohesive_energy_eV_per_atom": 5.06, "band_gap_eV": 3.31, "gap_is_direct": false, "least_direct_gap_eV": 3.32, "density_g_per_cm3": 1.4, "volume_Å3_per_atom": 9.01, "magnetic_order": "none", "covalent_groups_of_non_metals_per_formula_unit": {"C16H15N3O": 1}, "dimensions_of_bonding": 0, "is_polar": true, "nearest_neighbours_Å": {"C–H": 1.08, "C–O": 1.22, "N–N": 1.3, "C–N": 1.36, "C–C": 1.38}, "neighbours": {"C1": "3 H (2 at 1.09 and 1 at 1.10 Å) and 1 C at 1.50 Å", "C2, C4, C5, C7, C8, C10, C11 and C14": "1 H at 1.08 to 1.09 Å and 2 C at 1.38 to 1.41 Å (C–C–C 116 to 122°)", "C3 and C6": "3 C at 1.40 to 1.50 Å", "C9": "1 O at 1.22 Å and 2 C at 1.48 and 1.52 Å", "C12 and C15": "1 N at 1.36 to 1.37 Å and 2 C at 1.40 to 1.41 Å", "C13": "2 H at 1.09 and 1.10 Å (107° apart) and 2 C at 1.51 and 1.52 Å (C–C–C 112°)", "C16": "2 H at 1.09 Å (108° apart), 1 N at 1.46 Å and 1 C at 1.51 Å (N–C–C 112°)", "H1, H2, H3, H4, H5, H6, H7, H8, H9, H10, H11, H12, H13, H14 and H15": "1 C at 1.08 to 1.10 Å", "O": "1 C at 1.22 Å", "N1": "1 N at 1.30 Å and 1 C at 1.37 Å (N–N–C 108°)", "N2": "2 N at 1.30 and 1.35 Å (110° apart)", "N3": "1 N at 1.35 Å and 2 C at 1.36 and 1.46 Å"}, "lowest_mixture_of_other_formulas": [{"formula": "C", "share_of_atoms": 0.429}, {"formula": "NH3", "space_group": "P2_13", "share_of_atoms": 0.229, "formation_energy_eV_per_atom": -0.365, "structure_is_from": "the Materials Project"}, {"formula": "NH3·H2O", "space_group": "Pbca", "share_of_atoms": 0.2, "formation_energy_eV_per_atom": -0.675}, {"formula": "CH4", "space_group": "I-43m", "share_of_atoms": 0.143, "formation_energy_eV_per_atom": -0.258, "structure_is_from": "the Materials Project"}], "energy_above_that_mixture_meV_per_atom": 208}, "measured": ["Measured at 294 K: a = 11.565 Å, b = 5.748 Å, c = 11.666 Å and β = 117.31° (Acta Crystallographica E, 2006; COD 2210285). The relaxed volume is 8.5% smaller. In the measured cell, the relaxed fractional coordinates put every atom but H within 0.25 Å of its measured place, and every H within 0.54 Å. A measured place of H is often rough, above all where it was found with X-rays, which hardly see H and put it too near the atom that it is bonded to."], "notes_on_the_results": {"notes": ["Its volume ends 8% smaller than in the measured structure from which it began. The calculation leaves out thermal and zero-point expansion.", "The strongest bonds, judged by their lengths, form separate C₁₆H₁₅ON₃ groups, and the shortest contact between those is H–H at 2.16 Å. Between atoms other than H it is C–O at 3.24 Å.", "Started from a learned potential's guess instead, DFT ends with 38 of the 70 atoms over 0.15 Å from the places that are given, by up to 1.29 Å for H, in a cell that is strained by up to 3%. That is 10 meV higher for all 70 atoms together.", "No moments survive from a start with parallel spins.", "The band gap is indirect, from the zone-boundary point k = (0.5, 0, −0.5) to a point near k = (0.06, 0.29, −0.01). The least direct gap lies at Γ. Here k is in the reciprocal axes of the conventional cell."]}, "run_times": {"relaxation_and_ground_state": ["The learned potential PET-MAD, first guess at the structure, which DFT may not use (70 atoms): 62 s on 4 vCPUs (AMD EPYC).", "r²SCAN+rVV10 single point, 2 runs (70 atoms, 16 k-points, spin-polarised): 31 s each on 16 vCPUs (Intel Xeon).", "r²SCAN+rVV10 relaxation, 7 runs (70 atoms): from 7 s (16 k-points, 2 steps) to 88 s (16 k-points, 15 steps) on 16 vCPUs, summing to 4.1 min.", "r²SCAN+rVV10 single point with band energies, 2 runs (70 atoms, 16 k-points): 39 s (bands at 37 k-points) and 57 s (bands at 55 k-points) on 16 vCPUs (Intel Xeon).", "Together these used 1.9 vCPU-hours."]}}